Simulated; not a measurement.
{"formula": "BaUO4", "space_group": "Pbcm", "property": "surface energy and band edges", "of": {"face": "(1 0 2)", "termination": "O, with O at 0.18 Å and 2 O at 0.95 Å beneath it as cut"}, "method": {"name": "r²SCAN on a slab, with HSE06 for the band edges that are marked so", "program": "dft", "known_error": "In our tests on ten faces, ionisation energies were on average 0.4 eV off in HSE06 and 0.8 in r²SCAN, and up to 1.1 and 1.7 too low (MgO), and seven faces' affinities 0.3 and 0.4 eV off on average, and up to 0.9 and 1.2; the surface energy is untested."}, "notes": ["The band edges are the crystal's own, and leave out the face's states in the gap.", "The cut breaks 13.8 Ba–O (2.72 to 3.10 Å) and 3.5 U–O (2.19 Å) bonds per nm², for the two new faces together.", "The slab is bare and stoichiometric. A learned potential (PET-OMat) chose its cut and starting positions, from which r²SCAN relaxed it, with its middle held. A reconstruction may have been missed.", "The remaining notes are on the crystal's structure and ground state.", "Where empty 5f levels set the gap, that in r²SCAN can be far narrower than a hybrid functional's, and we haven't tested it against measurement.", "With spin–orbit coupling a gap in r²SCAN is usually too narrow, so it needn't be nearer the real one than the gap without."], "values": {"surface_energy_J_per_m2": 0.74, "ionisation_energy_eV": 6.23, "electron_affinity_eV": 3.85, "ionisation_energy_hse06_eV": 7.06, "electron_affinity_hse06_eV": 3.02, "gap_at_face_eV": 1.89, "filled_surface_states_above_valence_top_eV": 0.49, "tensile_surface_stress_averaged_over_directions_N_per_m": 0.8, "outer_atoms_move_out_from_slab_middle_A": {"O": -0.14}}, "structure": {"cell": {"a": 5.795, "b": 8.146, "c": 8.249}, "sites": [["Ba", "4d", 0.4798, 0.1963, 0.25], ["U", "4a", 0, 0, 0], ["O", "4c", 0.1497, 0.25, 0], ["O", "4d", 0.1205, 0.527, 0.25], ["O", "8e", 0.2944, 0.5756, 0.5697]], "relaxed_in": "r²SCAN", "starting_structure": "a calculated one from the Materials Project", "slab": {"atoms": 144, "thickness_A": 20.2, "surface_cell": {"a": 8.15, "b": 14.23, "gamma": 90.0}}}, "ground_state": {"method": "r²SCAN", "program": "dft", "energy_above_hull_meV_per_atom": 0, "magnetic_order": "none"}, "notes_on_the_results": {"notes": ["The band edges in HSE06 rest on its gap for the crystal, of 4.04 eV. Spin–orbit coupling, which is left out, may narrow this gap, as it does those of UO₃'s forms by 0.4 to 1.0 eV (Wei et al., 2025). Without it, HSE06's gaps for four of those are 0.3 to 1.3 eV wider than the measured ones.", "The values leave out spin–orbit coupling, which takes the crystal's gap from 2.37 to 1.87 eV, and can move both band edges."]}, "run_times": {"this_property": ["The learned potential PET-OMat, first guess at the structure, which DFT may not use (24 atoms): 8 s on 4 vCPUs (Intel Xeon).", "The learned potential PET-OMat, screening and relaxations of candidate slabs, 3 runs (at most 128 atoms): from 2.1 min (1 face) to 11 min (13 faces) on 16 vCPUs, summing to 15 min.", "r²SCAN relaxation in a fixed cell, 10 runs (cell with vacuum): from 31 s (48 atoms, 6 k-points, 6 steps) to 2.9 min (144 atoms, 4 k-points, 8 steps) on 16 vCPUs (AMD EPYC), summing to 10 min.", "r²SCAN single point, 16 runs (cell with vacuum): from 19 s (48 atoms, 6 k-points) to 2.4 min (144 atoms, 6 k-points) on 16 vCPUs (AMD EPYC), summing to 13 min.", "r²SCAN single point, 4 runs: from 20 s (24 atoms, 36 k-points) to 51 s (48 atoms, 6 k-points, cell with vacuum) on 4 vCPUs (AMD EPYC), summing to 1.9 min.", "r²SCAN single point with band energies, 5 runs (cell with vacuum): from 93 s (72 atoms, 12 k-points, bands at 22 k-points) to 5.1 min (144 atoms, 6 k-points, bands at 14 k-points) on 16 vCPUs (AMD EPYC), summing to 13 min.", "r²SCAN single point with band energies, 2 runs (24 atoms, bands at 1 k-point): 17 s (24 k-points) and 19 s (36 k-points) on 4 vCPUs (AMD EPYC).", "HSE06 single point with band energies (24 atoms, 36 k-points, bands at 1 k-point): 2.9 min on 16 vCPUs (AMD EPYC).", "HSE06 single point (96 atoms, 2 k-points, cell with vacuum): 69 min on 32 vCPUs (AMD EPYC).", "HSE06 single point, 4 runs (48 atoms, 6 k-points, cell with vacuum): 15 to 22 min each on 16 vCPUs (AMD EPYC), summing to 70 min.", "Together these used 70 vCPU-hours.", "These runs were for 5 cuts of its faces together."]}}